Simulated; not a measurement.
{"formula": "RuPd2Al3", "space_group": "P4/mmm", "property": "relaxed structure and formation energy", "method": {"name": "r²SCAN", "program": "dft", "known_error": "On alloys and other crystals with few anions or none in our tests, it missed measured formation enthalpies by 0.05 eV per atom and volumes by 1.5% on average. Its competing phases and elements may have used any of our builds. Put on one zero, their energies agreed within 0.13 meV per atom in nine of ten, but about one magnetic run in fifty ended in another state."}, "notes": ["A learned potential took the relaxation's first steps, and DFT finished it. No distortion of lower symmetry was looked for, except any that an order of spins or orbitals brings, so the crystal may be unstable against one.", "The hull is built from a list of measured and predicted phases of these elements, in the same method. Most of those were relaxed by a learned potential and then loosely by DFT, which in a few left the potential's cell as it was.", "In our tests the cohesive energies of 22 transition metals missed by 0.4 eV per atom on average, and a compound carries its elements' errors in proportion.", "The states at the Fermi level are averaged over about 0.1 eV.", "A label such as Al1 counts that element's sites, in the structure's order.", "The formation energy is relative to hcp Ru, fcc Pd (ferromagnetic in r²SCAN, unlike the real metal; the moments lower that metal by about 10 meV per Pd atom) and fcc Al.", "Our list of phases has no other structure of this formula, so none was compared."], "structure": {"cell": {"a": 3.067, "c": 8.814}, "sites": [["Ru", "1a", 0, 0, 0], ["Pd", "2g", 0, 0, 0.3357], ["Al", "1d", 0.5, 0.5, 0.5], ["Al", "2h", 0.5, 0.5, 0.1556]], "relaxed_in": "r²SCAN", "before_relaxation": {"source": "a calculated one from the Alexandria database", "space_group": "P4/mmm", "cell": {"a": 3.096, "c": 8.858}, "sites": [["Ru", "1a", 0, 0, 0], ["Pd", "2g", 0, 0, 0.3356], ["Al", "1d", 0.5, 0.5, 0.5], ["Al", "2h", 0.5, 0.5, 0.1563]]}}, "values": {"formation_energy_eV_per_atom": -0.883, "energy_above_hull_meV_per_atom": 28, "cohesive_energy_eV_per_atom": 5.09, "band_gap_eV": 0.0, "states_at_fermi_level_per_eV_per_atom": 0.26, "unenhanced_sommerfeld_coefficient_mJ_per_K2_per_mol_of_atoms": 0.61, "density_g_per_cm3": 7.91, "volume_Å3_per_atom": 13.82, "magnetic_order": "none", "dimensions_of_bonding": 3, "is_polar": false, "nearest_neighbours_Å": {"Ru–Al": 2.57, "Pd–Al": 2.61}, "neighbours": {"Ru": "8 Al at 2.57 Å, 2 Pd at 2.96 Å and 4 Ru at 3.07 Å", "Pd": "8 Al (4 at 2.61 and 4 at 2.69 Å), 5 Pd (1 at 2.90 and 4 at 3.07 Å) and 1 Ru at 2.96 Å", "Al1": "8 Pd at 2.61 Å and 6 Al (2 at 3.04 and 4 at 3.07 Å)", "Al2": "4 Ru at 2.57 Å, 4 Pd at 2.69 Å and 6 Al (1 at 2.74, 1 at 3.04 and 4 at 3.07 Å)"}, "lowest_mixture_of_other_formulas": [{"formula": "RuPdAl2", "space_group": "P4/mmm", "share_of_atoms": 0.667, "formation_energy_eV_per_atom": -0.903, "structure_is_from": "Alexandria"}, {"formula": "PdAl", "space_group": "P2_13", "share_of_atoms": 0.333, "formation_energy_eV_per_atom": -0.926, "structure_is_from": "the Materials Project"}], "energy_above_that_mixture_meV_per_atom": 28}, "notes_on_the_results": {"notes": ["No lower state came from starting with parallel or opposed spins."]}, "run_times": {"relaxation_and_ground_state": ["The learned potential PET-MAD, first guess at the structure, which DFT may not use (6 atoms): 12 s on 4 vCPUs (AMD EPYC).", "r²SCAN single point, 12 runs: from 5 s (6 atoms, 392 k-points, light settings) to 15 s (12 atoms, 200 k-points, spin-polarised, light settings) on 4 vCPUs (AMD EPYC), summing to 1.7 min.", "r²SCAN relaxation (6 atoms, 432 k-points, 7 steps): 12 s on 4 vCPUs (AMD EPYC).", "r²SCAN single point with band energies (6 atoms, 486 k-points, bands at 247 k-points): 14 s on 4 vCPUs (AMD EPYC).", "Together these used 9.5 vCPU-minutes."]}}